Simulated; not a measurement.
{"formula": "Mg3P2", "space_group": "P4_2/nmc", "property": "band gap", "method": {"name": "HSE06, without phonons or spin–orbit coupling, but for the values that name the coupling", "program": "dft", "known_error": "In our tests on 150 semiconductors to which it gave 1 to 4 eV, HSE06 missed the measured gap by 0.3 eV on average, and was up to about 1 eV too narrow in ionic ones."}, "caution": "The crystal's structure or ground state is in some doubt; see the notes after the results.", "structure": {"origin_choice": 2, "cell": {"a": 8.485, "c": 12.095}, "sites": [["Mg", "8g", 0.25, 0.03, 0.1214], ["Mg", "8g", 0.25, 0.507, 0.3814], ["Mg", "8g", 0.25, 0.5255, 0.8582], ["P", "4c", 0.75, 0.25, 0.5026], ["P", "4d", 0.25, 0.25, 0.4794], ["P", "8f", 0.0078, 0.9922, 0.25]], "relaxed_in": "r²SCAN", "starting_structure": "a guess, made by putting other elements into another crystal's structure, and relaxing or resizing it with learned potentials"}, "values": {"band_gap_eV": 2.11, "gap_type": "direct", "valence_top_at": "Γ", "conduction_bottom_at": "Γ", "least_direct_gap_eV": 2.11, "band_gap_with_spin_orbit_eV": 2.09}, "measured": ["Measured on Mg3P2 (Ia-3): band gap 1.6 eV (approximate value)."], "ground_state": {"method": "r²SCAN", "program": "dft", "energy_above_hull_meV_per_atom": 24, "band_gap_eV": 1.83, "magnetic_order": "none"}, "notes_on_the_results": {"notes": ["The gap with spin–orbit coupling is HSE06's, less the 0.02 eV that the coupling takes from the gap in r²SCAN on this structure.", "The remaining notes are on the crystal's structure and ground state.", "The crystal lies 24 meV per atom above another structure of this formula, a measured one (COD 1011360) in space group Ia-3."]}, "run_times": {"this_property": ["HSE06 single point with band energies (40 atoms, 18 k-points, bands at 4 k-points): 38 s on 32 vCPUs (AMD EPYC).", "r²SCAN+SOC single point with band energies (40 atoms, 18 k-points, with a search for the band edges over many further k-points): 32 s on 16 vCPUs (AMD EPYC).", "Together these used 29 vCPU-minutes.", "Of these, the runs added for a study of the band edges with spin–orbit coupling (methods run: r²SCAN+SOC) used 8.5 vCPU-minutes.", "A calculation may also rest on runs that weren't added for it."]}}